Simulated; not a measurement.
{"formula": "NiH2P2O6·6H2O", "space_group": "P2_1/c", "property": "band gap", "method": {"name": "HSE06, without phonons or spin–orbit coupling", "program": "dft", "known_error": "In our tests on 44 magnetic insulators of 3d metals, HSE06 missed the measured gap, mostly an edge of absorption, by 0.7 eV on average, and was usually too wide."}, "notes": ["The least direct gap is taken within one spin.", "Excitations within a partly filled d shell can absorb light far below this gap.", "Coordinates of k are in the reciprocal axes of the conventional cell.", "The remaining notes are on the crystal's structure and ground state.", "r²SCAN+U+rVV10 can choose the wrong magnetic order, or give one to a crystal that really has none."], "caution": "The crystal's structure or ground state is in some doubt; see the notes after the results.", "values": {"band_gap_eV": 6.44, "gap_type": "between opposite spins", "valence_top_at": "zone-boundary point k = (0.5, 0.5, −0.5)", "conduction_bottom_at": "zone-boundary point k = (0.5, 0, 0)", "least_direct_gap_eV": 6.52, "least_direct_gap_at": "zone-boundary point k = (0.5, 0.5, −0.5)", "sizes_of_the_largest_moments_within_atomic_spheres_μB": {"Ni": 1.74}}, "structure": {"cell": {"a": 9.088, "b": 5.817, "c": 12.331, "beta": 129.45}, "sites": [["Ni", "2a", 0, 0, 0], ["H", "4e", 0.102, 0.1619, 0.8589], ["H", "4e", 0.1226, 0.6938, 0.7344], ["H", "4e", 0.1741, 0.2231, 0.7059], ["H", "4e", 0.2034, 0.1314, 0.6022], ["H", "4e", 0.3022, 0.7352, 0.0886], ["H", "4e", 0.3513, 0.5443, 0.3922], ["H", "4e", 0.3846, 0.5645, 0.6943], ["P", "4e", 0.4564, 0.145, 0.5301], ["O", "4e", 0.0148, 0.597, 0.6645], ["O", "4e", 0.1072, 0.194, 0.6067], ["O", "4e", 0.2804, 0.6029, 0.5963], ["O", "4e", 0.3137, 0.2127, 0.8996], ["O", "4e", 0.3553, 0.7085, 0.3664], ["O", "4e", 0.3966, 0.0491, 0.6105]], "relaxed_in": "r²SCAN+U+rVV10 (U = 2.4 eV on Ni)", "starting_structure": "a measured one from the Crystallography Open Database"}, "ground_state": {"method": "r²SCAN+U+rVV10", "program": "dft", "energy_above_hull_meV_per_atom": 29, "band_gap_eV": 5.08, "magnetic_order": "ferromagnetic", "kind_of_order_is_decided_in_this_method": false}, "notes_on_the_results": {"notes": ["The valence top is in the majority spin, and the conduction bottom in the other.", "The remaining notes are on the crystal's structure and ground state.", "Its volume ends 5% smaller than in the measured structure from which it began. The calculation leaves out thermal and zero-point expansion.", "The magnetic order is undecided, since the lowest states are too close to rank with confidence."]}, "run_times": {"this_property": ["HSE06 single point with band energies (58 atoms, 12 k-points, bands at 7 k-points, spin-polarised): 1.9 min on 16 vCPUs (Intel Xeon)."]}}